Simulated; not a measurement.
{"formula": "Ca6PdPt2", "space_group": "Immm", "property": "electric field gradients and quadrupole couplings", "method": {"name": "r²SCAN", "program": "dft", "known_error": "In our tests on 74 crystals, 83 quadrupole couplings of various elements lay typically 10% from the measured ones, and within 25% four times in five, though small ones can be far off."}, "notes": ["Spin–orbit coupling is left out, which can move the gradients at and beside Pt. In our tests it moved some heavy elements' by next to nothing, and Bi's in Bi₂Se₃ by over half."], "caution": "Some of these results are doubtful; see the notes after them.", "structure": {"cell": {"a": 4.925, "b": 6.969, "c": 14.782}, "sites": [["Ca", "4g", 0, 0.2532, 0], ["Ca", "8l", 0, 0.2484, 0.332], ["Pd", "2b", 0, 0.5, 0.5], ["Pt", "4j", 0.5, 0, 0.3334]], "relaxed_in": "r²SCAN", "starting_structure": "a calculated one from the Alexandria database"}, "values": {"sites": null}, "ground_state": {"method": "r²SCAN", "program": "dft", "energy_above_hull_meV_per_atom": 39, "magnetic_order": "none"}, "notes_on_the_results": {"notes": ["The gradients are for atoms at rest. Vzz is the tensor's principal value of largest size, in 10²¹ V/m², and η its asymmetry. A site's number counts its element's sites in the structure's order. None is given as a value, since a gradient at Pt didn't settle.", "The gradient at Pt didn't settle, since its Vzz of about −0.21 changes by 0.10 on a coarser mesh of k-points.", "Vzz at other sites: Ca1 +0.24 (with η = 0.88, so of unsure sign), Ca2 +0.24, Pd +0.05.", "At another element's site that isn't called unsure, a coarser mesh of k-points may change the gradient by up to a quarter, or by 0.04 × 10²¹ V/m² where it is small."]}, "run_times": {"this_property": ["r²SCAN single point with electric field gradients, 2 runs (9 atoms, 800 eV cutoff): 48 s (960 k-points) and 71 s (1,536 k-points) on 16 vCPUs (AMD EPYC)."]}}